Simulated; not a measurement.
{"subject": "Diffusion of one Mg adatom on monolayer MoSe₂", "series": ["Adatoms on monolayer MoSe₂, in which the adatom changes", "Mg adatoms on free-standing monolayers, in which the monolayer changes"], "substrate": "The cell has Mo₁₆Se₃₂ and one adatom, in 13.22 × 13.22 Å at 60°, and is 18.8 Å high. The sheet is free-standing, with no atom held, and its unstrained r²SCAN+rVV10 lattice constant is 3.304 Å. The clean slab was relaxed in each semilocal method, also from one random shake, which found nothing lower by over 0.02 eV.", "method": {"r²SCAN+rVV10": "Plane-wave PAW in the DFT code, with a cutoff of 450 eV (the middle of a smooth one), 2 × 2 k-points centred on Γ, Gaussian smearing of 0.01 eV extrapolated to zero, and a dipole correction. Spin is collinear, with a free moment. Each site and saddle is converged to 0.03 eV/Å on DFT's own forces, and each saddle's DFT curvature along its path is negative or nearly zero, unless a doubt says otherwise. Forces had an SCF tolerance of 1e-6 eV an atom, which is looser than the default. Each energy had the default, and the program's search for lower electronic states.", "rev-vdW-DF2": "Converged in the same way at its own lattice constant (-0.0%), with a cutoff of 420 eV. Its points began at r²SCAN+rVV10's, and it had no search of its own for other sites or paths.", "PBEsol": "Converged in the same way at its own lattice constant (-1.1%), with a cutoff of 420 eV. Its points began at r²SCAN+rVV10's, and it had no search of its own for other sites or paths.", "HSE06+D3(BJ)": "Single points on r²SCAN+rVV10's structures, at 420 eV, with the search for lower electronic states. D3 has its published weights, under which its coefficients can jump along a path, so the barriers are HSE06's without it. Only each route's highest saddle was repeated.", "search": "The learned potential PET-MAD-S v1.6.0, corrected to this case's 18 r²SCAN+rVV10 points, proposed the structures. From 7 unlike places it found 2 sites and traced 2 paths between sites. Exchange with the surface's atoms isn't covered. Every energy here is DFT's, but which sites a saddle joins, and the stability of each point in other directions, rest on that corrected potential.", "left_out": "The energies have no zero-point or thermal part, and no spin–orbit coupling. The cell is neutral, and the surface has no defects but those named."}, "known_errors": ["Against 87 measured barriers on flat faces, mostly of metals, r²SCAN+rVV10's median error is 26% (0.08 eV), more often too high than too low, which misses our mark of 20%. Between cases that share an adatom or a substrate and differ by over 0.1 eV, it has the right order in 169 of 186 pairs, with a mean error of 47% of the mean difference. The measurements have errors too, and those of different laboratories sometimes differ severalfold. Only 9 of them aren't on metals (Ge(001), Si(001), TiO2(110), graphene), and there the median error is 31% (0.09 eV), or 26% in PBEsol.", "Against 26 measured adsorption energies of metal atoms, nearly all on metals, r²SCAN+rVV10's median error is 26% (0.53 eV; always guessing the measured median gives 15%), and it binds too strongly in 21. That misses our mark of 10%.", "A harder search from other starts, begun on another potential, was made for 10 random cases of this sort. It changed 1 of 8 barriers by over 0.03 eV (+0.03 eV), and 1 more had a value in only one of the searches. Rearranged structures are only met by chance, and it met one over 0.1 eV below the usual search's lowest in none of those cases. In one its lowest site was 0.4 eV (15%) higher.", "In 5 random cases on sheets, a wider cell changed barriers by a mean of 0.01 eV (2% of their mean size) and at most 0.02 eV, and adsorption energies by a mean of 0.03 eV (1% of their mean size) and at most 0.08 eV. In 1 case the larger cell gave no barrier."], "meanings": "An adsorption energy is from the clean slab and the free atom, and is negative where the atom binds. A barrier for hopping is the highest saddle on the lowest route that was found from the adatom's lowest site to a copy of it, less that site's energy. A structure counts as rearranged, and not as a site, if an atom of the slab has left its place, or if the adatom lies over 2 Å below where it would touch the slab from above (by covalent radii).", "doubts": ["Some of these results are doubtful; see the notes after them."], "energies_eV": {"barrier for hopping, in the easiest direction": {"r²SCAN+rVV10": 0.092, "rev-vdW-DF2": 0.053, "PBEsol": 0.091, "HSE06": 0.039}, "adsorption energy": {"r²SCAN+rVV10": -0.425, "rev-vdW-DF2": -0.36, "PBEsol": -0.433, "HSE06+D3(BJ)": -0.501}}, "agreement_between_methods": ["The barrier for hopping spans 0.053 eV among these 4 methods, or 77% of their mean size.", "The adsorption energy spans 0.141 eV among these 4 methods, or 33% of their mean size.", "They agree on the sign of each energy that more than one of them gives."], "beyond_DFT": "A repeat in the RPA gave no value, as a run crashed, or ran out of time or memory.", "rates_per_second": {"about": "At 25, 100, 250 and 400 °C, for crossing one copy of that saddle from the site that its barrier counts from, by transition-state theory with no tunnelling or recrossing. Every method takes r²SCAN+rVV10's prefactors, which treat the adatom alone, on a held slab, as a quantum harmonic oscillator. The prefactors haven't been checked against measurements, and an error of 0.1 eV in a barrier changes a rate 49-fold at 25 °C and 5.6-fold at 400 °C.", "hopping, in the easiest direction": {"prefactor": "4.1e12, 4.1e12, 4.1e12, 4.1e12 (from vibrations of 3.1, 3.1 and 3.4 THz at the site, and 2.7 and 2.9 THz across the saddle)", "note": "The barrier is under 3 kT from 25 °C in rev-vdW-DF2 and HSE06, and from 100 °C in r²SCAN+rVV10 and PBEsol. The motion is then no longer by separate hops, and the rate is only a scale.", "r²SCAN+rVV10": "1.1e11, 2.3e11, 5.3e11, 8.3e11", "rev-vdW-DF2": "5.2e11, 7.9e11, 1.3e12, 1.6e12", "PBEsol": "1.2e11, 2.4e11, 5.4e11, 8.5e11", "HSE06": "9.0e11, 1.2e12, 1.7e12, 2.1e12", "fastest_over_slowest": "7.9, 5.2, 3.2, 2.5"}}, "routes_in_r²SCAN+rVV10": {"barrier for hopping, in the easiest direction": "Routes of this height span the whole plane. On the corrected potential one of them has 2 moves, of 1.9 and 1.9 Å, and advances by (-1.7, 2.9) Å."}, "sites_and_saddles_in_r²SCAN+rVV10": {"lowest site": {"place": "the site above Mo", "nearest_neighbours_A": "3 Se at 2.87, 1 Mo at 3.77", "height_over_the_clean_slab's_outermost_atom_A": 2.16, "most_displaced_atom_of_the_slab": "Mo, by 0.04 Å", "adatom's_Bader_charge_e": 0.73, "adatom's_Hirshfeld_moment_muB": 0.0, "highest_filled_and_lowest_empty_level_at_the_sampled_k_points_from_the_vacuum_eV": {"r²SCAN+rVV10": [-4.38, -3.7], "HSE06+D3(BJ)": [-4.46, -3.51]}, "atoms_around_the_adatom_A": "Mg 0.00 0.00 0.00; Se 1.67 0.97 -2.12; Se 0.00 -1.93 -2.12; Se -1.67 0.97 -2.12; Mo 0.00 0.00 -3.77; Se 3.32 -1.92 -2.15; Se 0.00 3.84 -2.15; Se -3.32 -1.92 -2.15"}, "saddle of the hop": {"energy_over_the_lowest_site_eV": 0.092, "place": "0.8 Å from a hexagon's centre", "nearest_neighbours_A": "1 Se at 2.92, 1 Se at 2.95", "height_over_the_clean_slab's_outermost_atom_A": 2.42, "most_displaced_atom_of_the_slab": "Mo, by 0.04 Å", "adatom's_Bader_charge_e": 0.55, "adatom's_Hirshfeld_moment_muB": 0.0, "highest_filled_and_lowest_empty_level_at_the_sampled_k_points_from_the_vacuum_eV": {"r²SCAN+rVV10": [-4.5, -3.72], "HSE06+D3(BJ)": [-4.6, -3.54]}, "adatom's_rough_share_of_the_motion_along_the_path": 0.97, "atoms_around_the_adatom_A": "Mg 0.00 0.00 0.00; Se 0.73 1.48 -2.41; Se -0.95 -1.42 -2.40; Se 2.38 -1.41 -2.40; Se -2.59 1.46 -2.39; Mo -0.93 0.50 -4.04"}, "other site 1": {"energy_over_the_lowest_site_eV": 0.045, "place": "a hexagon's centre", "nearest_neighbours_A": "1 Se at 2.91, 1 Se at 2.92, 1 Se at 2.93", "height_over_the_clean_slab's_outermost_atom_A": 2.22, "most_displaced_atom_of_the_slab": "Se, by 0.04 Å", "adatom's_Bader_charge_e": 0.7, "adatom's_Hirshfeld_moment_muB": 0.0, "highest_filled_and_lowest_empty_level_at_the_sampled_k_points_from_the_vacuum_eV": {"r²SCAN+rVV10": [-4.42, -3.68]}, "atoms_around_the_adatom_A": "Mg 0.00 0.00 0.00; Se 1.67 -0.95 -2.19; Se -1.68 -0.95 -2.19; Se -0.01 1.95 -2.19; Mo -0.01 -1.88 -3.84; Mo 1.64 0.97 -3.84; Mo -1.66 0.97 -3.84"}}, "clean_surface": {"band_edges_on_a_Γ_centred_3x3_mesh_from_the_vacuum_eV": {"r²SCAN+rVV10": [-5.58, -4.01], "HSE06+D3(BJ)": [-5.72, -3.81]}, "the_same_at_the_k_points_of_the_adatom's_runs,_which_can_miss_the_edges": {"r²SCAN+rVV10": [-5.69, -3.86], "HSE06+D3(BJ)": [-5.86, -3.64]}}, "free_atom": {"moment_muB": {"r²SCAN+rVV10": 0.0, "rev-vdW-DF2": 0.0, "PBEsol": 0.0, "HSE06+D3(BJ)": 0.0}}, "notes_on_the_results": {"doubts": ["For the saddle of the hop, the program warned in HSE06+D3(BJ) that D3's coefficients switch near this geometry, which affects the adsorption energy."]}, "run_times": ["r²SCAN+rVV10 scan of a sheet's lattice constant in the DFT code (3 atoms): 17 s on 8 vCPUs (AMD EPYC).", "r²SCAN+rVV10 relaxation of a clean slab (48 atoms): 177 s on 16 vCPUs (AMD EPYC).", "search for sites and paths on the learned potential PET-MAD-S v1.6.0 (49 atoms): 43 s on 8 vCPUs (AMD EPYC).", "r²SCAN+rVV10 single points that steer the search in the DFT code, 5 runs (49 atoms): 9 to 13 s each on one H100.", "search for sites and paths on the learned potential PET-MAD-S v1.6.0, corrected to the DFT points so far, 3 runs (49 atoms): 68 to 149 s each on 8 vCPUs (AMD EPYC, Intel Xeon).", "r²SCAN+rVV10 points that settle a minimum, and its search for lower states, in the DFT code, 2 runs (49 atoms): 43 to 52 s each on one H100.", "r²SCAN+rVV10 points that settle a saddle, and its search for lower states, in the DFT code (49 atoms): 53 s on one H100.", "r²SCAN+rVV10 single point of a clean slab, with the search for lower states, in the DFT code (48 atoms): 176 s on 16 vCPUs (AMD EPYC).", "r²SCAN+rVV10 states of a free atom in the DFT code (1 atoms): 36 s on 8 vCPUs (AMD EPYC).", "r²SCAN+rVV10 single point of a clean slab, for its band edges, in the DFT code (48 atoms): 9 s on one H200.", "r²SCAN+rVV10 single points for the adatom's vibrations in the DFT code, 2 runs (49 atoms): 18 to 37 s each on one H100.", "rev-vdW-DF2 scan of a sheet's lattice constant in the DFT code (3 atoms): 22 s on 8 vCPUs (AMD EPYC).", "rev-vdW-DF2 relaxation of a clean slab, 2 runs (48 atoms): 13 to 74 s each on 16 vCPUs (AMD EPYC).", "rev-vdW-DF2 single point of a clean slab, with the search for lower states, in the DFT code (48 atoms): 49 s on 16 vCPUs (AMD EPYC).", "rev-vdW-DF2 states of a free atom in the DFT code (1 atoms): 15 s on 8 vCPUs (AMD EPYC).", "rev-vdW-DF2 points that settle a minimum, and its search for lower states, in the DFT code, 2 runs (49 atoms): 25 to 36 s each on one H100.", "rev-vdW-DF2 points that settle a saddle, and its search for lower states, in the DFT code (49 atoms): 39 s on one H100.", "PBEsol scan of a sheet's lattice constant in the DFT code (3 atoms): 14 s on 8 vCPUs (AMD EPYC).", "PBEsol relaxation of a clean slab, 2 runs (48 atoms): 9 to 67 s each on 16 vCPUs (AMD EPYC).", "PBEsol single point of a clean slab, with the search for lower states, in the DFT code (48 atoms): 39 s on 16 vCPUs (AMD EPYC).", "PBEsol states of a free atom in the DFT code (1 atoms): 6 s on 8 vCPUs (AMD EPYC).", "PBEsol points that settle a minimum, and its search for lower states, in the DFT code, 2 runs (49 atoms): 28 to 80 s each on one H100.", "PBEsol points that settle a saddle, and its search for lower states, in the DFT code (49 atoms): 81 s on one H100.", "HSE06+D3(BJ) single point of a clean slab, with the search for lower states, in the DFT code (48 atoms): 41 s on one H200.", "HSE06+D3(BJ) states of a free atom in the DFT code (1 atoms): 37 s on 8 vCPUs (AMD EPYC 9755).", "HSE06+D3(BJ) single point of a clean slab, for its band edges, in the DFT code (48 atoms): 15 s on one H200.", "HSE06+D3(BJ) single points, with the search for lower states, in the DFT code (49 atoms): 67 s on one H100.", "RPA single points on PBEsol's orbitals in the DFT code, with no result as it passed its time limit: 7,204 s on one H100.", "RPA single points on PBEsol's orbitals in the DFT code, with no result as it ran out of memory: 164 s on 4 vCPUs (Intel Xeon)."]}